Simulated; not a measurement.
{"formula": "KCuHgCl5", "space_group": "C2/c", "property": "Bader charges", "method": {"name": "r²SCAN+U+rVV10 (U = 3 eV on Cu), with Bader's analysis of the density", "program": "our DFT code", "known_error": "In our tests on over 100 crystals, our DFT code's and VASP's mean charges of an element differed by 0.01 e in the median, and by about 0.3 e at most, in perchlorates, where our DFT code's match a calculation with all the electrons."}, "notes": ["Sites are numbered by element in the order of the structure's list, and are given only where an element's atoms differ by 0.05 e or more.", "A Bader charge is not an oxidation state: in a salt it's usually smaller, and in an alloy it also counts how the atoms share the space.", "Our own script averages the atoms' charges, and gives any maximum of the density on a bond between two like atoms of a non-metal or metalloid to those atoms.", "The values leave out spin–orbit coupling.", "The remaining notes are on the crystal's structure and ground state.", "In our tests on five chlorides and bromides, the gap in r²SCAN with a U was up to 1.5 eV too narrow.", "r²SCAN+U+rVV10 can choose the wrong magnetic order, or give one to a crystal that really has none."], "structure": {"cell": {"a": 8.148, "b": 12.247, "c": 9.123, "beta": 112.37}, "sites": [["K", "4e", 0, 0.3435, 0.25], ["Cu", "4e", 0, 0.6753, 0.25], ["Hg", "4a", 0, 0, 0], ["Cl", "4e", 0, 0.0865, 0.25], ["Cl", "8f", 0.0931, 0.2121, 0.6031], ["Cl", "8f", 0.1562, 0.4408, 0.9439]], "relaxed_in": "r²SCAN+U+rVV10 (U = 3 eV on Cu)", "starting_structure": "a calculated one from the Alexandria database"}, "values": {"mean_charges_e": {"K": 0.88, "Cu": 1.0, "Hg": 0.97, "Cl": -0.57}, "charges_of_unlike_sites_e": {"Cl1": -0.48, "Cl2": -0.6, "Cl3": -0.58}, "mean_basin_volumes_Å3": {"K": 21.4, "Cu": 13.6, "Hg": 20.1, "Cl": 31.1}}, "ground_state": {"method": "r²SCAN+U+rVV10", "program": "our DFT code", "energy_above_hull_meV_per_atom": 70, "magnetic_order": "antiferromagnetic"}, "run_times": {"this_property": ["Our DFT code, r²SCAN+U+rVV10 single point with Bader charges (16 atoms, 100 k-points, spin-polarised): 90 s on 16 vCPUs (Intel Xeon)."]}}